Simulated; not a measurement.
{"formula": "Pb2CeMnO6", "space_group": "C2/m", "property": "magnetic ordering temperature, exchange couplings and magnons", "method": {"name": "r²SCAN+U (U = 1 eV on Ce and 1.7 eV on Mn) fit to collinear orders' energies, with a classical Monte Carlo", "program": "The DFT code and UppASD 6.0.2", "known_error": "On oxides and fluorides with a U it was mostly too low, and came within a quarter of the measured ordering temperature for 7 of 9 in our first test but only 1 of 11 in a second, where it gave 0.1 to 2 times the measured one, and it was far too high for a ferromagnetic iodide."}, "notes": ["These values belong to the calculated collinear order, which may well not be the real one, and another order would have others.", "The couplings are from the energies of collinear orders, with the relaxed crystal held. 18 runs were made, in cells of up to 40 atoms. The k-meshes have 16 to 36 points.", "The model leaves out anisotropy, which can hold a collinear order against a small gain.", "The Curie–Weiss temperature is much rougher than an ordering temperature, and can have the wrong sign where couplings compete.", "A coupling's neighbours are the number of such pairs that an atom of its first site has, on average.", "With the same couplings, quantum spins S would have mean-field and Curie–Weiss temperatures (S + 1)/S times as large as these classical ones.", "With a U the couplings and magnons may still be too strong. Classical spins order too low, which can hide that in the temperature.", "The values leave out spin–orbit coupling.", "The remaining notes are on the crystal's structure and ground state.", "In our tests on oxides, the gap in r²SCAN with a U missed measured ones by 0.5 eV on average, and was about as often too wide as too narrow.", "r²SCAN+U can choose the wrong magnetic order, or give one to a crystal that really has none."], "caution": "Some of these results are doubtful; see the notes after them.", "structure": {"cell": {"a": 9.741, "b": 5.729, "c": 5.949, "beta": 124.26}, "sites": [["Pb", "4i", 0.2396, 0, 0.7086], ["Ce", "2a", 0, 0, 0], ["Mn", "2d", 0, 0.5, 0.5], ["O", "4i", 0.2689, 0, 0.2145], ["O", "8j", 0.0435, 0.264, 0.3189]], "relaxed_in": "r²SCAN+U (U = 1 eV on Ce and 1.7 eV on Mn)", "starting_structure": "a calculated one from the Alexandria database"}, "values": {"neel_temperature_K": null, "mean_field_temperature_K": null, "curie_weiss_temperature_K": -56, "model_keeps_the_order": false, "magnon_bandwidth_meV": null, "mean_spins_with_what_they_induce_μB": {"Mn": 3.0}, "chief_couplings": [{"pair": "Mn–Mn", "distance_Å": 5.65, "neighbours": 4, "spins": "opposed", "J_meV": -1.8}, {"pair": "Mn–Mn", "distance_Å": 5.73, "neighbours": 2, "spins": "parallel", "J_meV": -1.23}, {"pair": "Mn–Mn", "distance_Å": 5.89, "neighbours": 4, "spins": "parallel", "J_meV": -0.57}, {"pair": "Mn–Mn", "distance_Å": 5.95, "neighbours": 2, "spins": "opposed", "J_meV": -0.63}, {"pair": "Mn–Mn", "distance_Å": 8.06, "neighbours": 2, "spins": "opposed", "J_meV": -0.37}, {"pair": "Mn–Mn", "distance_Å": 8.26, "neighbours": 4, "spins": "opposed", "J_meV": -0.14}]}, "ground_state": {"method": "r²SCAN+U", "program": "dft", "energy_above_hull_meV_per_atom": 119, "magnetic_order": "antiferromagnetic"}, "notes_on_the_results": {"notes": ["They are fitted to E = −Σ J e·e over pairs of unit vectors, so a positive J favours parallel spins. There are 6 couplings, out to 8.3 Å, which take in those of longer bonds. The fit misses the energies by 0.05 meV per spin, where those energies span 9.8 meV per spin.", "All of one atom's couplings add up to: Mn +4.99 meV. In such a sum each counts as positive where it favours this order. In the model, parallel spins lie 9.7 meV per spin above this order, with the structure held.", "Cooled in UppASD, the model ends in a spiral or canted state, 0.25 meV per spin below this order. That gain is 9.2% of the cooled state's energy. In that state the Mn–Mn pairs at 5.65 Å that are opposed in this order have a mean cosine of −0.65, and the Mn–Mn pairs at 5.73 Å that are parallel in this order have a mean cosine of −0.14.", "In a classical Monte Carlo (UppASD) the cooled state orders at 9.1 K, against 21 K in mean field. Since that state isn't the collinear order that was calculated, neither of its temperatures is given as a value."]}, "run_times": {"this_property": ["r²SCAN+U single point, 6 runs (20 atoms, spin-polarised): from 52 s to 76 s (both of those: 32 k-points) on 4 vCPUs (Intel Xeon), summing to 6.1 min.", "r²SCAN+U single point, 12 runs (spin-polarised): from 20 s (20 atoms, 36 k-points) to 60 s (40 atoms, 16 k-points) on 16 vCPUs (Intel Xeon), summing to 7.5 min.", "UppASD, classical Heisenberg Monte Carlo temperature scan with the model's ground state (2 spins and 18 couplings per cell, supercells of some thousands of spins): 12 s on 16 vCPUs (Intel Xeon).", "Together these used 2.5 vCPU-hours."]}}